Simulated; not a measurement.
{"formula": "Sr2AcNbO6", "space_group": "P2_1/c", "property": "orbital make-up of the electronic states", "method": {"name": "r²SCAN, with Löwdin's projections of the states", "program": "our DFT code", "known_error": "In our tests on 61 crystals, our DFT code and VASP agreed within 0.05 eV on a centre and 1 point on a share nine times in ten, but another choice of orbitals often changes a share by 10 to 60% of itself, and typically moves a centre by 0.1 eV, or by 0.3 for an early metal's d and 0.7 for a metal's p."}, "notes": ["Our DFT code projects the states on free atoms' orbitals, made orthogonal by Löwdin's method, and our own script averages over energy, so counts and shares are approximate.", "A shell's centre is the mean energy of the middle 80% of its filled states, over all its element's atoms, and its marks are the means around their 10% and 90% points. Its count includes its share of the bonds, so a formally empty shell has one too.", "What a shell has below the lowest energy that is counted, as in the 2s bands of N, O and F, is left out, so its count can be short.", "Energies are from the valence-band top, and states are counted down to −12 eV. A shell may have gaps between its marks, so its centre is a mean and needn't be a level. Weight in a distant band can pull a mark far out, and the centre too.", "The shares of the highest filled and the lowest empty state are means over any states that are degenerate with them. Those within 0.3 eV can differ, since a flatter band nearby can outweigh that state.", "The rest of the states lies in shells that aren't named, such as most elements' outer s, or in no orbital, as between the atoms. Most metals' empty p shells aren't projected on, so their neighbours' counts and shares take in part of that weight.", "The empty d shell of Sr is projected on for the shares, and not for the counts.", "The d shells of Sr and Ac are wide enough to take in part of the neighbours' states, so their weight in the filled states can be too high.", "The f shell of Ac is empty in the free atom, so its count is mixed in from other states, and its weight in the filled states depends much on the projection.", "The values leave out spin–orbit coupling.", "The remaining notes are on the crystal's structure and ground state.", "In a wide-gap oxide of Ti, V, Nb, Ta, Mo or W, the gap in r²SCAN is typically 0 to 15% below the measured edge of absorption, by our tests."], "values": {"filled_shells": {"Ac 6d": {"electrons_per_atom": 1.2, "centre_eV": -2.2, "lower_mark_eV": -3.6, "upper_mark_eV": -0.8}, "Ac 5f": {"electrons_per_atom": 0.5, "centre_eV": -1.57, "lower_mark_eV": -3.5, "upper_mark_eV": -0.4}, "Nb 4d": {"electrons_per_atom": 2.5, "centre_eV": -3.15, "lower_mark_eV": -3.6, "upper_mark_eV": -2.4}, "O 2p": {"electrons_per_atom": 5.0, "centre_eV": -1.61, "lower_mark_eV": -3.3, "upper_mark_eV": -0.4}}, "shares_within_0.3_eV_of_the_valence_band_top_percent": {"O 2p": 91, "Sr 4d": 2, "Ac 5f": 1, "Ac 6d": 1, "the rest": 5}, "shares_within_0.3_eV_of_the_conduction_band_bottom_percent": {"Nb 4d": 65, "Ac 6d": 16, "O 2p": 10, "Sr 4d": 5, "Ac 5f": 1, "the rest": 3}, "shares_of_the_highest_filled_state_percent": {"O 2p": 92, "Ac 5f": 2, "Sr 4d": 2, "the rest": 3}, "shares_of_the_lowest_empty_state_percent": {"Nb 4d": 64, "Ac 6d": 21, "O 2p": 6, "Sr 4d": 5, "the rest": 3}}, "structure": {"cell": {"a": 5.918, "b": 6.173, "c": 10.35, "beta": 124.59}, "sites": [["Sr", "4e", 0.2589, 0.049, 0.7444], ["Ac", "2a", 0, 0, 0], ["Nb", "2d", 0.5, 0, 0.5], ["O", "4e", 0.1705, 0.0539, 0.28], ["O", "4e", 0.2735, 0.6747, 0.0488], ["O", "4e", 0.4009, 0.2312, 0.0698]], "relaxed_in": "r²SCAN", "starting_structure": "a calculated one from the Alexandria database"}, "ground_state": {"method": "r²SCAN", "program": "our DFT code", "energy_above_hull_meV_per_atom": 41, "magnetic_order": "none"}, "run_times": {"this_property": ["Our DFT code, r²SCAN single point with density of states, 2 runs (20 atoms, 60 k-points, 630-point k-mesh for the density of states): 34 to 59 s each on 16 vCPUs.", "Of these, the runs added for the analysis of the shells (methods run: r²SCAN) used 9.1 vCPU-minutes.", "Of these, the runs added for the analysis of the band edges (methods run: r²SCAN) used 16 vCPU-minutes.", "A calculation may also rest on runs that weren't added for it."]}}